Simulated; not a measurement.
{"property": "core-level binding energies and their shifts (XPS)", "surface": "bare RuAl(110)", "species": "SiMe3(NMe2) ((dimethylamino)trimethylsilane), adsorbed whole. Its N is bonded to 1 Ru of the surface; 1 of its H is bonded to 1 Ru of the surface.", "structure_from": "r²SCAN+rVV10 in our DFT code relaxed it, after a search with a learned potential. It's the lowest structure found in which the adsorbate stays whole, and its reactions, which may lead lower, weren't searched for. In that functional it lies at -1.28 eV from the clean slab and the free adsorbate.", "series": ["Core levels after adsorption of trimethylsilyl compounds, Me3SiX, on bare RuAl(110), changing the group X", "Core levels after adsorption of SiMe3(NMe2) on bare silicides and aluminides, changing the compound"], "slab": "The slab was cut from the bulk crystal, with 4 atomic layers. The lowest 2 are held at the bulk's places. Here its cell has 32 Ru, 32 Al, Si, 5 C, 15 H and N in all, on 1.00 nm², which makes 1.00 of the added species per nm².", "definition": "A binding energy is the energy that takes one electron out of that atom's core shell, with the other electrons relaxed and the nuclei held, as in the main line of an X-ray photoelectron spectrum (XPS). It counts from the Fermi level. For a shift from a gas, the clean face's work function is added. A shift is this line less the other, so that a positive one is a higher binding energy. Its initial-state part is the change in the depth of the shell's Kohn–Sham level without a hole, and its final-state part is the rest, which is negative where the hole is better screened. Satellites, multiplets and vibrations are left out.", "method": "Plane-wave PAW DFT in VASP 6.6.1, in r²SCAN, RPBE and PBEsol, all on that one structure, with a cutoff of 450 eV, real-space projectors, Gaussian smearing of 0.15 eV, a Γ-centred 3×3 mesh, and the Coulomb kernel cut off across the vacuum. The PAW files are Ru, Al_GW, Si_GW, C, H and N_GW. Each energy is the difference of two self-consistent total energies, with and without the hole (ΔSCF). The hole is spherical and has no spin, and the rest of the core is frozen. The runs have no spin. The electron goes to the Fermi level. Our own classical correction, for a charge and its mirror image with the calculated dipole, takes out the repulsion of the hole's periodic images. Charges are Bader's, from critic2, and count the hole's own. They're only a rough guide to a shift, since a hole makes its atom's basin swell, and the border between two atoms of one element moves easily. So a species' gain of Bader electrons overstates what the hole draws from the slab, most of all where its atom is bonded to the surface. A bond here is a distance within about 0.4 Å of the sum of two covalent radii.", "scale": "The calculation gives only differences, so each functional is made to match one measured line of each element, which no shift depends on: Si 2p3/2 at 107.1 eV in SiH4 gas (our estimate from the 107.3 eV that Ozaki et al., 2016 give for Si 2p, which we take for the doublet's centre); N 1s at 405.52 eV in NH3 gas (as given by Jana and Herbert, 2023); C 1s at 290.84 eV in CH4 gas (as given by Wang and Chong, 2025); Ru 3d5/2 at 280 eV from the Fermi level in ruthenium (as given by the X-Ray Data Booklet); Al 2p3/2 at 72.7 eV from the Fermi level in aluminium (as given by Preobrajenski et al., 2021).", "known_errors": "Our lab check was on faces of metals, clean and with atoms or small molecules. r²SCAN missed 19 measured shifts of the substrate's own top atoms by 0.07 eV on average, or 20% of their mean size (RPBE by 0.06 eV and PBEsol by 0.06 eV), and by 0.1 at most, and had the right sign in 15 of the 15 of 0.2 eV or more. It missed 34 binding energies by 0.20 eV on average, or 0.05% (RPBE by 0.26 eV and PBEsol by 0.27 eV), and by 0.7 at most. In a change of those from one species or surface to another it missed by 0.29 eV, or 23% of the changes' mean size. That met our own marks. It had no case like this one, with such a species on this sort of substrate, so these values' errors may be larger. The scale of Ru and Al is set in a metallic crystal, and carries over to other materials less well. On such scales r²SCAN's binding energies of gases were off from measurements by -0.1 to +0.1 eV for Sn, -1.2 to -0.3 eV for Ti, -1.1 to -0.3 eV for Cr, +0.3 to +0.4 eV for Fe and +0.2 to +0.9 eV for Co (at most 0.3%), and no other element was tested. A distance between such a line and another element's has that error too, and shifts between like compounds should be surer. On the molecules by which we chose the PAW files, r²SCAN's shifts differed on average from those of all-electron PySCF, whose whole core relaxes, by 0.18 eV for Si (7%; 6 molecules; 0.11 eV in the final-state part alone), 0.04 eV for N (1%; 8 molecules; 0.02 eV in the final-state part alone), 0.05 eV for C (1%; 10 molecules; 0.03 eV in the final-state part alone), 0.34 eV for Ru (5%; 3 molecules; 0.07 eV in the final-state part alone) and 0.15 eV for Al (6%; 6 molecules; 0.09 eV in the final-state part alone). In tests on Al, Cu or Ru, a line moved by 0.02 eV on average and 0.07 at most with the holes twice as far apart, at the same coverage (6 holes, in PBEsol); by 0.01 eV on average and 0.02 at most with a finer k-mesh (6 holes, in PBEsol); by 0.04 eV on average and 0.14 at most with a cutoff of 600 eV and exact projectors (6 holes, in r²SCAN). At the top of a tall species the holes' distance moved one by 0.11 eV. No thicker slab of a metal was tested. No shift of a surface species from a free molecule was checked against measurements, and such a one also has the error of the face's vacuum level. The lines are for this coverage, and include the field of the species in the other cells. In three PBEsol tests outside metals, a quarter of the coverage moved a line by 0.14 to 0.37 eV, or 14 to 27% of the species' change to the vacuum level. A line also depends on its structure: bonds 0.02 Å shorter moved one molecule's Hf 4f by 0.22 eV.", "substrate": {"about": "Its own lines are of a hole in a supercell of 128 atoms of the bulk crystal, at the slab's calculated lattice. The scales' crystals have lattices of their own, so even a pure metal's line can differ a little from the one that sets its scale.", "binding_energy_eV": {"Ru 3d5/2": {"r²SCAN": 278.67, "RPBE": 278.71, "PBEsol": 278.68}, "Al 2p3/2": {"r²SCAN": 71.62, "RPBE": 71.71, "PBEsol": 71.67}}, "clean_face's_work_function_eV": {"r²SCAN": 4.75, "RPBE": 4.58, "PBEsol": 4.8}, "work_function_with_the_species_in_r²SCAN_eV": 3.52}, "lines": [{"line": "Si 2p3/2", "atom": "Si1", "which_is": "Si in SiMe3(NMe2), bonded to N and 3 C", "atoms_like_it_with_itself": 1, "bond_lengths_ang": {"N": [1.82], "C": [1.86, 1.86, 1.88]}, "height_over_the_clean_face's_outermost_heavy_atom_ang": 3.5, "doubt": "With a hole in every cell the work function is under 2 eV, so the species probably draws too many electrons. In one such test, putting the holes twice as far apart cut those by 30%, and the line by 0.11 eV.", "binding_energy_eV": {"r²SCAN": 101.14, "RPBE": 101.11, "PBEsol": 101.07}, "shifts": [{"from": "free SiMe3(NMe2)'s Si bonded to N and 3 C", "eV": {"r²SCAN": 0.03, "RPBE": -0.09, "PBEsol": 0.01}, "initial-state_part_in_r²SCAN_eV": 1.76, "final-state_part_in_r²SCAN_eV": -1.73}], "in_r²SCAN": {"bader_charge_without_and_with_the_hole_e": [2.84, 2.02], "species'_gain_of_bader_electrons_with_the_hole": 0.4, "correction_for_the_hole's_images_already_included_eV": -0.13}}, {"line": "N 1s", "atom": "N2", "which_is": "N in SiMe3(NMe2), bonded to 2 C and Si, and to Ru of the surface", "atoms_like_it_with_itself": 1, "bond_lengths_ang": {"C": [1.48, 1.48], "Si": [1.82], "surface Ru": [2.4]}, "height_over_the_clean_face's_outermost_heavy_atom_ang": 2.6, "binding_energy_eV": {"r²SCAN": 399.31, "RPBE": 399.34, "PBEsol": 399.45}, "shifts": [{"from": "free SiMe3(NMe2)'s N bonded to 2 C and Si", "eV": {"r²SCAN": 0.32, "RPBE": 0.23, "PBEsol": 0.36}, "initial-state_part_in_r²SCAN_eV": 2.69, "final-state_part_in_r²SCAN_eV": -2.37}], "in_r²SCAN": {"bader_charge_without_and_with_the_hole_e": [-1.42, -1.29], "species'_gain_of_bader_electrons_with_the_hole": 0.39, "correction_for_the_hole's_images_already_included_eV": -0.07}}, {"line": "C 1s", "atom": "C3", "which_is": "C in SiMe3(NMe2), bonded to 3 H and Si", "atoms_like_it_with_itself": 3, "bond_lengths_ang": {"H": [1.09, 1.09, 1.09], "Si": [1.88]}, "height_over_the_clean_face's_outermost_heavy_atom_ang": 5.3, "doubt": "With a hole in every cell the work function is under 2 eV, so the species probably draws too many electrons. In one such test, putting the holes twice as far apart cut those by 30%, and the line by 0.11 eV. The hole draws much of an electron from the slab, although it lies over 4 Å above the surface. That state may be weak in a spectrum, whose main line would then lie higher.", "binding_energy_eV": {"r²SCAN": 285.17, "RPBE": 285.09, "PBEsol": 285.1}, "shifts": [{"from": "free SiMe3(NMe2)'s C bonded to 3 H and Si (the one at 289.62 eV in r²SCAN, 1.88 Å from its heavy neighbour)", "eV": {"r²SCAN": 0.29, "RPBE": 0.07, "PBEsol": 0.21}, "initial-state_part_in_r²SCAN_eV": 1.49, "final-state_part_in_r²SCAN_eV": -1.2}], "in_r²SCAN": {"bader_charge_without_and_with_the_hole_e": [-0.73, -1.41], "species'_gain_of_bader_electrons_with_the_hole": 0.56, "range_of_the_like_atoms'_initial-state_shifts_from_this_one_eV": [-0.1, 0.21], "correction_for_the_hole's_images_already_included_eV": -0.16}}, {"line": "C 1s", "atom": "C4", "which_is": "C in SiMe3(NMe2), bonded to 3 H and N", "atoms_like_it_with_itself": 2, "bond_lengths_ang": {"H": [1.09, 1.09, 1.1], "N": [1.48]}, "height_over_the_clean_face's_outermost_heavy_atom_ang": 3.0, "binding_energy_eV": {"r²SCAN": 285.7, "RPBE": 285.67, "PBEsol": 285.62}, "shifts": [{"from": "free SiMe3(NMe2)'s C bonded to 3 H and N", "eV": {"r²SCAN": -0.72, "RPBE": -0.83, "PBEsol": -0.72}, "initial-state_part_in_r²SCAN_eV": 1.46, "final-state_part_in_r²SCAN_eV": -2.18}], "in_r²SCAN": {"bader_charge_without_and_with_the_hole_e": [0.3, -0.82], "species'_gain_of_bader_electrons_with_the_hole": 0.39, "range_of_the_like_atoms'_initial-state_shifts_from_this_one_eV": [0.0, 0.08], "correction_for_the_hole's_images_already_included_eV": -0.07}}, {"line": "Ru 3d5/2", "atom": "Ru5", "which_is": "surface Ru bonded to 6 Al and 4 Ru, and to N of the species", "atoms_like_it_with_itself": 1, "bond_lengths_ang": {"Al": [2.59, 2.59, 2.59, 2.6, 2.69, 2.71], "Ru": [2.95, 3.03, 3.12, 3.13], "species N": [2.4]}, "height_over_the_clean_face's_outermost_heavy_atom_ang": 0.2, "binding_energy_eV": {"r²SCAN": 278.82, "RPBE": 278.83, "PBEsol": 278.84}, "shifts": [{"from": "the substrate's own line", "eV": {"r²SCAN": 0.15, "RPBE": 0.13, "PBEsol": 0.15}, "initial-state_part_in_r²SCAN_eV": 0.28, "final-state_part_in_r²SCAN_eV": -0.13}], "in_r²SCAN": {"bader_charge_without_and_with_the_hole_e": [-1.47, -1.33], "correction_for_the_hole's_images_already_included_eV": 0.0}}, {"line": "Ru 3d5/2", "atom": "Ru6", "which_is": "surface Ru bonded to H, 6 Al and 4 Ru", "atoms_like_it_with_itself": 1, "bond_lengths_ang": {"H": [2.07], "Al": [2.58, 2.58, 2.58, 2.58, 2.59, 2.59], "Ru": [2.98, 2.99, 3.01, 3.03]}, "height_over_the_clean_face's_outermost_heavy_atom_ang": 0.0, "binding_energy_eV": {"r²SCAN": 278.6, "RPBE": 278.63, "PBEsol": 278.63}, "shifts": [{"from": "the substrate's own line", "eV": {"r²SCAN": -0.07, "RPBE": -0.08, "PBEsol": -0.05}, "initial-state_part_in_r²SCAN_eV": 0.04, "final-state_part_in_r²SCAN_eV": -0.11}], "in_r²SCAN": {"bader_charge_without_and_with_the_hole_e": [-1.73, -1.55], "correction_for_the_hole's_images_already_included_eV": 0.0}}], "agreement_of_the_functionals": {"shifts_whose_sign_they_agree_on": 3, "shifts_whose_sign_they_disagree_on": 0, "other_shifts_within_0.1_eV_of_zero_in_one_or_more": 3, "their_mean_span": "0.11 eV, or 40% of the shifts' mean size"}, "clean_face's_top_atoms'_binding_energies_in_r²SCAN_eV": ["Ru bonded to 6 Al and 4 Ru, 0.0 Å deep: 278.53", "Ru bonded to 8 Al and 6 Ru, 2.1 Å deep: 278.81"], "structure": {"about": "In Å, with z along the outward normal. The atoms with lines are numbered, and the rest of the species and the slab's nearest atoms follow.", "cell_ang": [[11.907, 0.0, 0.0], [-5.954, 8.42, 0.0], [0.0, 0.0, 23.0]], "atoms": ["Si1 0.00 0.00 0.00", "N2 -1.33 -0.83 -0.91", "C3 -0.12 -0.48 1.81", "C4 -1.38 -2.25 -0.46", "Ru5 -1.11 -0.66 -3.29", "Ru6 1.91 -0.67 -3.45", "C 1.66 -0.60 -0.59", "H 2.01 -0.04 -1.49", "H 2.43 -0.40 0.16", "H 1.68 -1.68 -0.78", "C -0.21 1.85 -0.07", "H 0.75 2.34 0.10", "H -0.90 2.18 0.71", "H -0.59 2.23 -1.03", "H -1.12 -0.35 2.23", "H 0.55 0.18 2.37", "H 0.20 -1.51 2.00", "C -2.63 -0.23 -0.52", "H -0.44 -2.76 -0.71", "H -2.19 -2.77 -0.97", "H -1.56 -2.31 0.62", "H -2.65 0.83 -0.74", "H -2.84 -0.39 0.55", "H -3.44 -0.72 -1.09", "Ru -4.05 -0.66 -3.52", "Al 0.40 1.42 -3.56", "Al 3.40 -2.78 -3.51", "Al 3.39 1.44 -3.52", "Al 0.40 -2.76 -3.54", "Al 0.39 -0.66 -5.55", "Al 3.39 -0.66 -5.58", "Al -2.57 -2.78 -3.56", "Al -2.56 1.46 -3.55", "Al -2.54 -0.66 -5.57", "Ru -1.06 3.55 -3.51", "Ru 4.89 -0.66 -3.49", "Ru 1.90 -2.75 -5.60", "Ru 1.90 1.43 -5.60", "Ru -1.08 -2.76 -5.60", "Ru -1.08 1.44 -5.61", "Ru 4.88 3.54 -3.52"]}, "run_times": ["the ground state of a slab in VASP, in PBEsol and then RPBE and then r²SCAN (86 atoms): 1,270 s on 16 vCPUs (AMD EPYC).", "a core hole of a slab in VASP, in PBEsol and then RPBE and then r²SCAN, 6 runs (86 atoms): 826 to 1,473 s each on 16 vCPUs (AMD EPYC)."]}